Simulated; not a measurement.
{"formula": "LuTaO4", "space_group": "P2/c", "property": "point defect", "of": {"defect": "O vacancy", "site": ["O", "4g", 0.2669, 0.4328, -0.001]}, "method": {"name": "DD-RSH-CAM supercell at one k-point, with the atoms held where r²SCAN left them after a search in PBEsol, and corrected for its size", "program": "VASP 6.6.1, with our DFT code for the band gap and the permittivities, and pydefect 0.10.1 for the correction", "known_error": "Seven anion vacancies' levels were 0.2 eV from measured ones on average."}, "notes": ["Charges from +2 to −2 were calculated, in a supercell of 96 atoms whose images lie 10.9 Å apart. There, at one mean-value k-point, away from Γ, VASP relaxed eleven defect structures with PBEsol, and then, with r²SCAN, the best at each charge that the defect held. A relaxation stops, often at its first step in the second functional, once it is predicted to gain under 4 meV more in the first or 8 meV in the second, and that gain is counted. One that runs out of steps may have up to 50 meV left. The size correction (after Kumagai and Oba) uses a static permittivity of 14 to 26 by axis. Of two sites it is on the one that is lowest at a charge of +2, by 0.35 eV in PBEsol. Its other charges were started only there, and on another site its levels may differ.", "The remaining notes are on the crystal's structure and ground state.", "In a wide-gap oxide of Ti, V, Nb, Ta, Mo or W, the gap in r²SCAN is typically 0 to 15% below the measured edge of absorption, by our tests.", "With spin–orbit coupling a gap in r²SCAN is usually too narrow, so it needn't be nearer the real one than the gap without."], "caution": "Some of these results are doubtful; see the notes after them.", "values": {"host_band_gap_eV": 6.96, "stable_charges": [2, 0, -1, -2], "further_charges_may_be_stable": true, "transition_levels": [{"charges": "+2/0", "above_valence_band_eV": 4.56, "below_conduction_band_eV": 2.4}, {"charges": "0/-1", "above_valence_band_eV": 5.8, "below_conduction_band_eV": 1.15}, {"charges": "-1/-2", "above_valence_band_eV": 6.09, "below_conduction_band_eV": 0.86}]}, "structure": {"cell": {"a": 5.054, "b": 5.426, "c": 5.232, "beta": 96.04}, "sites": [["Lu", "2e", 0, 0.231, 0.25], ["Ta", "2f", 0.5, 0.6968, 0.25], ["O", "4g", 0.2476, 0.0832, 0.595], ["O", "4g", 0.2669, 0.4328, -0.001]], "relaxed_in": "r²SCAN", "starting_structure": "a calculated one from the Materials Project"}, "ground_state": {"method": "r²SCAN", "program": "our DFT code", "energy_above_hull_meV_per_atom": 0, "magnetic_order": "none"}, "notes_on_the_results": {"notes": ["VASP then ran DD-RSH-CAM on five of the defect's structures and on the perfect cell, with the atoms held. Those are the states that were stable in r²SCAN or might become so, and the hybrid hasn't tested any other charge. The valence-band top is the perfect cell's highest level, moved by r²SCAN's step from its k-point to the true top, and the gap of 7.0 eV is DD-RSH-CAM's by our DFT code. These values leave out spin–orbit coupling, which narrows the ground state's gap by 0.10 eV. DD-RSH-CAM's share of exact exchange falls from 100% at short range to 23% at long range, which is the inverse of the crystal's electronic permittivity, and is half way between at 0.3 Å. Where a band edge is made of d levels whose shell isn't full, DD-RSH-CAM's gap can be far too wide: by 1 to 3 eV in the monoxides from MnO to NiO (Liu et al., 2020, J. Phys.: Condens. Matter 32, 015502). In our tests it is 0.7 eV too wide in TiO₂, whose shell is empty, and in LiCoO₂, whose cobalt has no moment, it is 6.5 eV where HSE06 gives 4.2.", "As the Fermi level rises through the gap, the defect's charge goes from +2 to 0, then −1, then −2. (+2/0) lies 4.56 eV above the valence-band top and 2.40 eV below the conduction-band bottom. It takes more than one electron at once, but there the charge +1 lies 0.05 eV higher, so near that a negative U isn't shown. (0/−1) lies 5.80 eV above the valence-band top and 1.15 eV below the conduction-band bottom. (−1/−2) lies 6.09 eV above the valence-band top and 0.86 eV below the conduction-band bottom.", "Counting from the valence-band top, the study from r²SCAN's energies, in HSE06's gap of 5.8 eV, has (+2/0) at 3.79 eV; (0/−1) at 4.93 eV; (−1/−2) at 5.25 eV. That puts (+2/0) 1.96 eV, (0/−1) 0.83 eV and (−1/−2) 0.50 eV below HSE06's conduction-band bottom.", "At a charge of +2, its 2 nearest Ta (at first 1.98 to 2.20 Å away) move by 0.1 to 0.5 Å outwards, and its nearest Lu (at first 2.26 Å away) moves about 0.15 Å outwards. At a charge of 0, its 2 nearest Ta (at first 1.98 to 2.20 Å away) move about 0.05 Å inwards, and its nearest Lu (at first 2.26 Å away) moves by under 0.05 Å on average. At a charge of −1, with one unpaired electron and 70% of the atoms' spin on two Ta, its 2 nearest Ta (at first 1.98 to 2.20 Å away) move about 0.15 Å inwards, and its nearest Lu (at first 2.26 Å away) moves by under 0.05 Å on average. At a charge of −2, its 2 nearest Ta (at first 1.98 to 2.20 Å away) move about 0.2 Å inwards, and its nearest Lu (at first 2.26 Å away) moves about 0.05 Å inwards.", "In the study in r²SCAN, the last electron at a charge of −2 is bound hardly more deeply, if at all, than one that traps itself in the perfect crystal, which gains 0.53 eV with its self-interaction avoided. So it may belong or pass to the host, and that charge may not be stable."]}, "run_times": {"this_property": ["Our DFT code, r²SCAN DFPT permittivity and Born charges with their ground state (12 atoms, 72 k-points, further k-points of its own for the field's response): 17 s on 4 vCPUs (Intel Xeon Platinum 8488C).", "Our DFT code, RPA@r²SCAN dielectric matrix at one q-point with its ground state (12 atoms, 4 k-points, 1,281 empty bands, 150 eV screening cutoff): 12 s on 16 vCPUs (AMD EPYC).", "Our DFT code, DD-RSH-CAM single point (12 atoms, 40 k-points): 25 s on 16 vCPUs (AMD EPYC).", "Our DFT code, DD-RSH-CAM's screened stand-in single point with band energies (12 atoms, 40 k-points, bands at 5 k-points): 60 s on 16 vCPUs (AMD EPYC).", "Our DFT code, r²SCAN single point (12 atoms, 72 k-points): 11 s on 4 vCPUs (Intel Xeon).", "Our DFT code, HSE06 single point with band energies (12 atoms, 40 k-points, bands at 5 k-points): 46 s on 16 vCPUs (AMD EPYC).", "Our DFT code, r²SCAN single point with band energies (12 atoms, 126 k-points, bands at 4 k-points): 14 s on 4 vCPUs (Intel Xeon Platinum 8259CL).", "Our DFT code, r²SCAN DFPT Γ-point phonons, permittivity and Born charges with their ground state (12 atoms, 72 k-points, further k-points of its own for the field's response): 4 s on one H100 GPU.", "pydefect, finite-size charge corrections, 17 runs: 2 to 4 s each on 4 vCPUs, summing to 45 s.", "Its runs, timed or not, include those on the perfect crystal, and the semilocal search for the defect's structures."]}}